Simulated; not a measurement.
{"formula": "Zr3TiO8", "space_group": "I-42m", "property": "point defect", "of": {"defect": "F on O's site", "site": ["O", "8i", 0.2073, 0.2073, 0.1572]}, "method": {"name": "r²SCAN supercell at one k-point, searched from several starting structures in PBEsol, corrected for its size, and set against HSE06's band edges", "program": "VASP 6.6.1, with our DFT code for the band edges and the permittivity, and pydefect 0.10.1 for the correction", "known_error": "Twenty donors' levels were 0.15 eV from measured ones on average, but the seven deeper than 0.1 eV were 0.4 off and the worst 1.4; formation energies were 0.5 eV off for Schottky and Frenkel pairs, nearly all in halides, and a like calculation of neutral oxygen vacancies was 0.8 eV off."}, "notes": ["Charges from +1 to −1 were calculated, in a supercell of 60 atoms whose images lie 9.5 Å apart. There, at one mean-value k-point, away from Γ, VASP relaxed nine defect structures with PBEsol, and then, with r²SCAN, the best at each charge that the defect held. A relaxation stops, often at its first step in the second functional, once it is predicted to gain under 4 meV more in the first or 8 meV in the second, and that gain is counted. One that runs out of steps may have up to 50 meV left. The size correction (after Kumagai and Oba) uses a static permittivity of 18 to 49 by axis. Of two sites it is on the one that is lowest at a charge of +1, by 0.01 eV in PBEsol. Its other charges were started only there, and on another site its levels may differ.", "Only the nearest neighbours are listed, so longer bonds may be left out. In such a compound of Ti, HSE06's gap may be too wide as well as too narrow, and the levels' depths err with it. The edges' error also passes into the formation energies of charged states, and of those with a shallow or localised carrier.", "The remaining notes are on the crystal's structure and ground state.", "In a wide-gap oxide of Ti, V, Nb, Ta, Mo or W, the gap in r²SCAN is typically 0 to 15% below the measured edge of absorption, by our tests."], "caution": "Some of these results are doubtful; see the notes after them.", "values": {"host_band_gap_eV": 5.13, "stable_charges": [1, 0], "further_charges_may_be_stable": true, "transition_levels": [{"charges": "+1/0", "above_valence_band_eV": 4.15, "below_conduction_band_eV": 0.98, "kind": "electron localised at the defect"}], "formation_energy_with_fermi_level_at_valence_band_top_eV": {"+1": -3.53, "0": 0.62}, "formation_energy_with_fermi_level_in_mid_gap_eV": -0.96, "growth_for_these_energies": {"favours_the_defect": "most", "chemical_potentials_from_elements_at_0_K_eV": {"F": -4.16, "O": -3.81}, "in_equilibrium_with": ["the phases into which the crystal would decompose, in its place", "solid ZrO₂ from the Materials Project", "solid Ti₃O₅F (structure by analogy)"]}, "unpaired_electrons": {"+1": 0, "0": 1}, "capture_of_a_carrier": {"charge_before": 0, "captures": "hole", "zero_phonon_line_eV": 4.15, "relaxation_energy_eV": 0.9, "mean_phonon_energy_meV": 71, "huang_rhys_factor": 12.7, "classical_barrier_to_nonradiative_capture_eV": 2.94, "emission_peak_if_radiative_eV": 3.25, "emission_width_at_300_K_eV": 0.63}}, "structure": {"cell": {"a": 5.041, "c": 10.462}, "sites": [["Zr", "2a", 0, 0, 0], ["Zr", "4d", 0, 0.5, 0.25], ["Ti", "2b", 0, 0, 0.5], ["O", "8i", 0.2073, 0.2073, 0.1572], ["O", "8i", 0.2222, 0.2222, 0.4085]], "relaxed_in": "r²SCAN", "starting_structure": "a calculated one from the Materials Project"}, "ground_state": {"method": "r²SCAN", "program": "our DFT code", "energy_above_hull_meV_per_atom": 22, "magnetic_order": "none"}, "notes_on_the_results": {"notes": ["Aligned by the mean electrostatic potential, HSE06's valence-band top lies 0.69 eV below r²SCAN's, and its conduction-band bottom 0.59 eV above r²SCAN's, whose gap is 3.85 eV with the supercell's settings. Unless it is said below, a deep level stays put while those edges move, so its depth changes by that edge's shift.", "At the level (+1/0) the electron is localised on a single Ti (one with 8 O neighbours). Its energy is taken from the orbital that it fills, in the distorted cell with that orbital empty, since r²SCAN would spread it out, and moves with the conduction-band bottom from r²SCAN to HSE06. It isn't known whether the defect can turn negative, since no starting structure put a second electron into the first one's distortion.", "At a charge of +1, it has 3 Zr at 2.16 to 2.36 Å and 3 O at 2.48 to 2.53 Å, where O had 3 Zr at 2.05 to 2.21 Å and 3 O at 2.56 to 2.63 Å. At a charge of 0 the defect has the localised electron. 87% of its orbital is on one Ti. The Ti's 8 bonds to O, of 1.85 to 2.68 Å, change by between −0.11 and +0.12 Å.", "These energies put the crystal 22 meV per atom above its competing phases of other formulas, which is within the functional's error, so it is taken as level with them, which narrows the chemical potentials' range or fixes them.", "At a charge of 0 the defect can capture a hole from the valence-band top, which frees 4.15 eV. The atoms then move, by 1.8 amu^½ Å in mass-weighted distance, and give 0.90 eV to phonons, so the emission peaks at 3.25 eV. Of that relaxation, 0.32 eV is the correction for the cell's size, mostly for the ions' polarisation beyond it. The motion and its forces are only those within the cell. By the forces that set off that motion, the phonons' mean energy is 71 meV, and so the Huang–Rhys factor is 13. That makes the band 0.59 eV wide at half its height in the cold, and 0.63 eV at 300 K. The two states' parabolas cross 2.9 eV up, which is the classical barrier to capture without light. Any error in HSE06's gap passes into these energies. Stiff modes rule the phonons' mean energy, so the Huang–Rhys factor is a lower bound. The hole is taken from its band's edge, though by this method it first traps itself in this crystal, by 0.44 eV, which would lower the zero-phonon line by as much. In our tests in GaN, this method's emission peaks were 0.15 to 0.9 eV too low.", "At a charge of −1 the extra electrons spread widely from each of the search's usual starting structures that settled in PBEsol, whose conduction band lies too low. So four distorted starting structures were relaxed again at a k-point where that band lies 0.05 eV higher. None gave a settled structure with those electrons localised in the gap. A DX centre isn't ruled out.", "By this method an electron also traps itself in the perfect crystal, by 0.80 eV, so no more than the rest of its depth binds it to the defect.", "F₂ and O₂ are taken as no richer than at 1000 K and 1 bar, and all else is at 0 K. With the Fermi level less than 3.53 eV above the valence-band top its energy is below zero, so it would form until it had pushed the Fermi level back."]}, "run_times": {"this_property": ["Our DFT code, r²SCAN single point (12 atoms, 75 k-points): 4 s on 4 vCPUs (AMD EPYC 9R45).", "Our DFT code, HSE06 single point with band energies (12 atoms, 75 k-points, bands at 6 k-points): 58 s on 16 vCPUs (AMD EPYC).", "Our DFT code, r²SCAN single point with band energies (12 atoms, 147 k-points, bands at 4 k-points): 7 s on 4 vCPUs (AMD EPYC).", "Our DFT code, r²SCAN DFPT Γ-point phonons, permittivity and Born charges with their ground state (12 atoms, 75 k-points, further k-points of its own for the field's response): 16 s on 16 vCPUs (Intel Xeon).", "pydefect, finite-size charge corrections, 15 runs: 2 to 3 s each on 4 vCPUs (AMD EPYC), summing to 36 s.", "Its runs, timed or not, include those on the perfect crystal, and any on an element, but not those behind its hull of competing phases."]}}